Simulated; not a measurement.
{"material": "amorphous Sn₅₁Zn₂₉Zr₁₁In₉ oxide", "nominal_atomic_percent": {"In": 3.38, "O": 62.48, "Sn": 19.14, "Zn": 10.88, "Zr": 4.13}, "how_its_cells_were_made": "The learned potential PET-MAD-S 1.6 cooled 6 melts of about 100 atoms (starting temperature 3300 to 3700 K) at 73 to 700 K/ps, with its pressure corrected to DFT's, to 45% of their starting temperature, and then to 300 K in a few ps. VASP, in r²SCAN+rVV10 without spin, then relaxed each glass's atoms and volume at 0 K. Springs kept the hot anions from pairing. So fast a quench leaves more disorder than a real glass has, and the composition may really crystallise or unmix.", "cell": "Number 6 of 6. One cell's values scatter about the glass's.", "atoms_in_the_cell": {"In": 2, "O": 62, "Sn": 19, "Zn": 11, "Zr": 5}, "structure": {"method": "A learned potential's quench, last relaxed in r²SCAN+rVV10 by our DFT code.", "cubic_cell_side_angstrom": 10.65, "positions_angstrom": {"In": [[9.97, 1.66, 3.54], [5.37, 2.56, 7.86]], "O": [[5.9, 2.79, 0.58], [4.57, 8.15, 1.48], [4.23, 1.01, 1.45], [6.74, 0.09, 0.65], [10.08, 7.84, 2.65], [2.1, 1.58, 8.72], [3.19, 9.62, 9.94], [5.7, 5.0, 1.78], [8.38, 8.39, 5.08], [8.16, 3.86, 10.65], [8.74, 9.13, 10.33], [1.66, 5.13, 4.86], [10.17, 2.16, 7.88], [7.03, 4.68, 5.26], [4.98, 0.64, 8.81], [7.07, 2.12, 6.63], [0.49, 8.35, 0.23], [9.4, 6.97, 9.26], [3.2, 3.93, 1.13], [5.8, 8.68, 8.83], [2.09, 9.42, 1.94], [9.71, 1.96, 0.68], [6.38, 4.29, 8.47], [5.73, 2.13, 3.78], [1.99, 6.4, 2.17], [4.23, 2.14, 6.16], [0.97, 0.47, 3.75], [10.18, 5.57, 0.57], [8.17, 9.72, 7.63], [2.91, 2.6, 3.37], [4.39, 4.53, 4.0], [1.9, 6.32, 9.9], [9.39, 2.95, 5.2], [3.82, 5.01, 6.6], [5.31, 9.7, 6.24], [3.75, 7.26, 5.14], [1.23, 5.27, 7.46], [3.56, 10.39, 4.01], [1.38, 2.72, 5.98], [7.79, 1.21, 9.13], [9.4, 4.77, 7.6], [7.56, 8.35, 2.02], [2.5, 10.24, 6.7], [10.3, 0.04, 6.15], [8.18, 0.74, 4.76], [6.02, 9.95, 3.58], [0.16, 10.63, 8.91], [7.08, 6.59, 0.12], [9.9, 5.9, 4.89], [0.98, 3.78, 9.82], [3.51, 7.65, 7.86], [6.17, 7.02, 3.97], [0.57, 8.03, 7.46], [8.14, 2.72, 2.65], [0.14, 3.61, 2.79], [8.31, 5.83, 2.4], [9.3, 10.6, 2.42], [6.35, 6.71, 6.85], [4.0, 3.02, 9.42], [1.18, 8.01, 5.01], [1.77, 1.32, 0.67], [4.59, 5.77, 9.96]], "Sn": [[0.69, 6.64, 3.64], [3.49, 1.09, 10.16], [6.12, 6.93, 1.93], [8.68, 0.99, 7.07], [5.22, 5.83, 5.31], [2.93, 4.59, 9.94], [7.39, 2.74, 4.68], [7.97, 9.67, 3.55], [1.13, 1.0, 7.11], [2.52, 0.73, 2.54], [7.69, 1.86, 0.45], [10.63, 4.32, 6.04], [0.36, 1.81, 9.86], [6.31, 4.7, 10.44], [10.32, 8.76, 9.08], [9.24, 4.19, 1.69], [0.02, 5.44, 9.15], [7.14, 9.96, 9.47], [3.1, 3.54, 5.27]], "Zn": [[5.25, 6.8, 8.49], [1.95, 9.76, 4.86], [5.0, 0.7, 4.99], [5.33, 10.0, 1.76], [0.15, 9.54, 1.91], [10.1, 8.68, 5.97], [4.72, 8.74, 4.43], [7.59, 5.11, 7.22], [6.93, 8.6, 6.54], [1.83, 4.33, 2.35], [8.12, 6.39, 4.29]], "Zr": [[2.57, 7.98, 0.62], [4.06, 9.59, 7.91], [9.04, 7.31, 0.83], [2.25, 6.83, 6.56], [4.76, 3.24, 2.34]]}}, "density": {"method": "The volume that VASP's r²SCAN+rVV10 gave after the learned potential's quench.", "known_error": "It was 4% from the measured density (root mean square) in 45 oxide glasses and dense films.", "g_per_cm3": 6.4}, "thermal_conductivity": {"method": "Calculated by the harmonic theory of Allen and Feldman, in r²SCAN+rVV10 without spin, by our plane-wave PAW DFT code. That relaxed the cell's atoms again at its volume, to 0.003 eV/Å, and found its force constants by perturbation theory, at 500 eV and Γ. They were interpolated to 4×4×4 wavevectors, with the long-ranged forces of the Born charges. A mode's diffusivity sums its couplings to the others by the heat flux, and we gave that sum's delta function a Gaussian's standard deviation of 1.1 meV, which is four spacings of the lower half of the modes. The modes have Bose–Einstein statistics, and the structure is frozen at every temperature. Anharmonicity, the long free paths of sound waves, any electrons' heat and a film's interfaces are left out.", "known_error": "It usually reads low, and it failed its check on films. For about 55 bulk oxide glasses at room temperature, it gave a median 0.8 of the measured value, and 0.65 to 1.1 for eight in ten. About a quarter of those were measured as diffusivities, which we multiplied by our own heat capacities. For 19 oxide and nitride films the median was 0.8 too, but that range was 0.5 to 1.6, and it predicted the changes between one laboratory's films no better than assuming none. In–Zn and In–Ga–Zn oxides read 0.45 to 0.75, and no oxide of Hf or Zr could be checked. Other temperatures are nearly unchecked, and the cold values can be much lower still, as Si₃N₄'s was at 100 K.", "at_300_k_w_per_m_k": 0.912, "along_x_y_and_z_at_300_k_w_per_m_k": [0.979, 0.901, 0.856], "by_temperature_w_per_m_k": {"100 K": 0.479, "150 K": 0.65, "200 K": 0.77, "250 K": 0.854, "300 K": 0.912, "400 K": 0.984, "500 K": 1.02, "600 K": 1.05}}, "dielectric_response": {"method": "Perturbation theory in r²SCAN+rVV10 by our DFT code, on a shifted 2×2×2 mesh, with the ions' part from the harmonic modes at Γ. One soft mode can dominate that part in a cell.", "known_error": "These weren't themselves checked against measurements. In 356 oxide cells both constants were a median 2% above those of a method in VASP, whose static constant erred by about 25% against measured oxides. That one was 1.6 to 1.8 times too high for five of nine films with much La or Zr, and only 0.4 to 0.6 of the four highest measured constants, those of Nb₂O₅, SrTa₂O₆, LaLuO₃ and a bismuth borate.", "electronic_dielectric_constant": 4.38, "static_dielectric_constant": 18.8, "mean_born_charges_e": {"In": 3.44, "O": -2.18, "Sn": 4.1, "Zn": 2.25, "Zr": 5.19}}, "notes_on_the_results": {"remarks": ["2 of the 6 melts showed Bragg peaks at first, and ended amorphous only when cooled again, faster."]}, "run_times": ["r²SCAN+rVV10 relaxation, perturbation theory with a field and Allen–Feldman sums in our DFT code (99 atoms): 610 s on 16 vCPUs (AMD EPYC)."]}